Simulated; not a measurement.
{"formula": "CaIn2Te4", "space_group": "I4/m", "property": "band gap", "method": {"name": "HSE06, without phonons or spin–orbit coupling, but for the values that name the coupling", "program": "dft", "known_error": "In our tests on 150 semiconductors to which it gave 1 to 4 eV, HSE06 missed the measured gap by 0.3 eV on average, and was up to about 1 eV too narrow in ionic ones."}, "notes": ["The change that spin–orbit coupling makes to the gap is from HSE06 made self-consistent with it.", "In our tests on 16 gaps under 4 eV, HSE06 with the coupling was 0.2 eV narrower than measured on average, and it can be 1 eV narrower in an ionic crystal.", "Coordinates of k are in the reciprocal axes of the conventional cell."], "structure": {"cell": {"a": 8.396, "c": 7.19}, "sites": [["Ca", "2a", 0, 0, 0], ["In", "4d", 0, 0.5, 0.25], ["Te", "8h", 0.1898, 0.3246, 0]], "relaxed_in": "r²SCAN+rVV10", "starting_structure": "a calculated one from the Alexandria database"}, "values": {"band_gap_eV": 1.66, "gap_type": "indirect", "valence_top_at": "Γ", "conduction_bottom_at": "zone-boundary point k = (1, 0, 0)", "least_direct_gap_eV": 2.26, "least_direct_gap_at": "zone-boundary point k = (1, 0, 0)", "band_gap_with_spin_orbit_eV": 1.43, "least_direct_gap_with_spin_orbit_eV": 2.16}, "ground_state": {"method": "r²SCAN+rVV10", "program": "dft", "energy_above_hull_meV_per_atom": 92, "band_gap_eV": 1.3, "band_gap_with_spin_orbit_eV": 1.09, "magnetic_order": "none"}, "notes_on_the_results": {"notes": ["The remaining notes are on the crystal's structure and ground state.", "Another structure of this formula, one built by analogy with a form of SrIn₂Te₄, in space group Cccm, lies 59 meV per atom below the crystal."]}, "run_times": {"this_property": ["HSE06 single point with band energies, 2 runs (7 atoms): 7 s (3×3×3 k-mesh, bands at 1 k-point) and 11 s (4×4×4 k-mesh, bands at 4 k-points) on 16 vCPUs.", "HSE06+SOC single point with band energies (7 atoms, 3×3×3 k-mesh, bands at 1 k-point): 44 s on 16 vCPUs (AMD EPYC).", "Together these used 17 vCPU-minutes."]}}